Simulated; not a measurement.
{"formula": "NaLiPr2Te4", "space_group": "P2/m", "property": "band gap", "method": {"name": "HSE06, without phonons or spin–orbit coupling, but for the values that name the coupling", "program": "our DFT code", "known_error": "In our tests on six semiconductors with 4f electrons in the core, HSE06's gap was narrower than the measured one, mostly an edge of absorption, by 0.35 eV on average and by up to 0.6."}, "notes": ["Real 4f levels can lie within the gap, and absorb light below it.", "Coordinates of k are in the reciprocal axes of the conventional cell.", "The remaining notes are on the crystal's structure and ground state.", "Pr is calculated as trivalent, with its 4f electrons held in the core, so their moment and levels are left out. Its PAW file is pslibrary's, regenerated with an added f projector that was set by agreement with VASP.", "The ground state's values with spin–orbit coupling are our DFT code's without it, plus the changes that VASP finds in r²SCAN, since our DFT code can't add it with our PAW files that hold 4f electrons in the core."], "caution": "The crystal's structure or ground state is in some doubt; see the notes after the results.", "structure": {"cell": {"a": 7.708, "b": 4.515, "c": 7.822, "beta": 109.77}, "sites": [["Na", "1a", 0, 0, 0], ["Li", "1f", 0, 0.5, 0.5], ["Pr", "1e", 0.5, 0.5, 0], ["Pr", "1g", 0.5, 0, 0.5], ["Te", "2m", 0.2447, 0, 0.745], ["Te", "2n", 0.2475, 0.5, 0.2523]], "relaxed_in": "r²SCAN+rVV10", "starting_structure": "a calculated one from the Alexandria database"}, "values": {"band_gap_eV": 1.53, "gap_type": "direct", "valence_top_at": "Γ", "conduction_bottom_at": "Γ", "least_direct_gap_eV": 1.53, "band_gap_with_spin_orbit_eV": 1.27, "least_direct_gap_with_spin_orbit_eV": 1.27}, "ground_state": {"method": "r²SCAN+rVV10", "program": "our DFT code", "energy_above_hull_meV_per_atom": 13, "band_gap_eV": 1.21, "band_gap_with_spin_orbit_eV": 0.95, "magnetic_order_without_4f_moments": "none"}, "notes_on_the_results": {"notes": ["The conduction bands are as low at the zone-boundary point k = (0.5, 0.5, −0.5), to within 0.01 eV.", "The gap with spin–orbit coupling is HSE06's, less the 0.26 eV that the coupling takes from the gap in VASP's r²SCAN on this structure. That is only an estimate, and may be too wide, since VASP's band edges weren't searched for. The least direct gap with it is estimated in the same way. The coupling can't be added in our DFT code, since our PAW files with 4f electrons in the core are only scalar-relativistic.", "The remaining notes are on the crystal's structure and ground state.", "The ground state's band edges weren't searched for again with spin–orbit coupling, so its gap with that may be too wide."]}, "run_times": {"this_property": ["Our DFT code, HSE06 single point with band energies (8 atoms, 54 k-points, bands at 2 k-points): 59 s on 16 vCPUs (AMD EPYC)."]}}